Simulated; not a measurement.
{"formula": "Sn3N4", "space_group": "Fd-3m", "property": "point defect", "of": {"defect": "N on Sn's site", "site": ["Sn", "8a", 0.125, 0.125, 0.125]}, "method": {"name": "HSE06 supercell at one k-point, with the atoms held where r²SCAN left them after a search in PBEsol, and corrected for its size", "program": "VASP 6.6.1, with our DFT code for the band gap and the permittivities, and pydefect 0.10.1 for the correction"}, "notes": ["VASP then ran HSE06 on three of the defect's structures and on the perfect cell, with the atoms held. Those are the states that were stable in r²SCAN or might become so, and the hybrid hasn't tested any other charge. The valence-band top is the perfect cell's highest level, moved by r²SCAN's step from its k-point to the true top, and the gap of 1.6 eV is HSE06's by our DFT code. These values leave out spin–orbit coupling, which hardly changes the ground state's gap.", "Only the nearest neighbours are listed, so longer bonds may be left out.", "A shallow level's depth isn't the hybrid's own, since the model takes its mass and permittivity from the study in r²SCAN."], "caution": "Some of these results are doubtful; see the notes after them.", "structure": {"origin_choice": 2, "cell": {"a": 9.037}, "sites": [["Sn", "8a", 0.125, 0.125, 0.125], ["Sn", "16d", 0.5, 0.5, 0.5], ["N", "32e", 0.259, 0.259, 0.259]], "relaxed_in": "r²SCAN", "starting_structure": "a calculated one from the Materials Project"}, "values": {"host_band_gap_eV": 1.64, "stable_charges": [1, 0], "further_charges_may_be_stable": true, "transition_levels": [{"charges": "+1/0", "above_valence_band_eV": 1.64, "below_conduction_band_eV": 0.0, "kind": "shallow donor"}]}, "ground_state": {"method": "r²SCAN", "program": "our DFT code", "energy_above_hull_meV_per_atom": 89, "magnetic_order": "none"}, "notes_on_the_results": {"notes": ["Charges from +1 to −1 were calculated, in a supercell of 84 atoms whose images lie 11.1 Å apart. There, at one mean-value k-point, away from Γ, VASP relaxed eleven defect structures with PBEsol, and then, with r²SCAN, the best at each charge that the defect held. A relaxation stops, often at its first step in the second functional, once it is predicted to gain under 4 meV more in the first or 8 meV in the second, and that gain is counted. One that runs out of steps may have up to 50 meV left. The size correction (after Kumagai and Oba) uses a static permittivity of 15.4. Of two sites it is on the one that is lowest at a charge of +1, by 0.66 eV in PBEsol. Its other charges were started only there, and on another site its levels may differ.", "As the Fermi level rises through the gap, the defect's charge seems to go from +1 to 0. (+1/0) is shallow: no deeper state of its electron was found, and a hydrogen-like model with a calculated band mass of 0.13 free-electron masses binds it by under 0.01 eV. No negative state was found to be stable in the gap (though the crossing (+1/−1) lies only 0.23 eV inside the conduction band).", "Counting from the valence-band top, the study from r²SCAN's energies, in the same gap, has (+1/0) shallow, under 0.01 eV from the conduction-band bottom by a hydrogen-like model.", "At a charge of +1, it has 2 N at 1.19 Å, where Sn had 4 N at 2.10 Å (of which 2 N are now 2.86 to 2.90 Å away), and lies 0.9 Å off the site.", "At a charge of −1, HSE06 leaves a force of 2.0 eV/Å, net of any in the perfect cell, on an atom of a localised state that misses being stable by 0.48 eV, so that state might gain up to some tenths of an eV by relaxing.", "The study in r²SCAN has these doubts, which the hybrid hasn't tested. A separate search, for the crystal's doping limits, found this defect lower, with a formation energy at the valence-band top of 3.32 eV at a charge of +2, though perhaps on another site. So a stable charge or a level may be missing or wrong here.", "The remaining notes are on the crystal's structure and ground state.", "At its size, the gap in r²SCAN is typically 20 to 40% too narrow, by our tests, and can be under half the real one."], "on_the_method": {"known_error": "This sort of defect wasn't checked systematically, but donors' levels deeper than 0.1 eV were 0.3 eV from measured ones on average, and anion vacancies' 0.5 eV."}}, "run_times": {"this_property": ["Our DFT code, HSE06 single point with band energies (14 atoms, 5×5×5 k-mesh, bands at 1 k-point): 50 s on 16 vCPUs (AMD EPYC).", "Our DFT code, r²SCAN single point with band energies (14 atoms, 5×5×5 k-mesh, bands at 4 k-points): 6 s on 4 vCPUs (AMD EPYC).", "Our DFT code, r²SCAN DFPT Γ-point phonons, permittivity and Born charges with their ground state (14 atoms, 5×5×5 k-mesh, 7×7×7 k-mesh for the density and further k-points of its own for the field's response): 85 s on 4 vCPUs (AMD EPYC 9R45).", "pydefect, finite-size charge corrections, 12 runs: 2 to 3 s each on 4 vCPUs, summing to 28 s.", "Its runs, timed or not, include those on the perfect crystal, and the semilocal search for the defect's structures."]}}